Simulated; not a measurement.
{"material": "amorphous Zn₇₃Ga₁₃Mg₈W₆ oxide", "family": "amorphous oxide semiconductors", "design": {"base": "Zn", "second": "Ga", "second_percent": 13, "third": "W", "third_percent": 6, "fourth": "Mg", "fourth_percent": 8}, "nominal_atomic_percent": {"Ga": 5.95, "Mg": 3.66, "O": 54.23, "W": 2.75, "Zn": 33.41}, "method": "One cell of this glass, which learned potentials quenched from the melt and DFT then relaxed. One cell's values scatter about the glass's. Springs kept the hot anions from pairing. So fast a quench leaves more disorder than a real glass has, and the composition may really crystallise or unmix. VASP then calculated the cells in r²SCAN+rVV10 at one k-point, without spin. A cell counts as relaxed if no force is over 0.15 eV/Å. A learned potential proposes how the ions follow a strain or a field, and directions in which it slides are pinned. That can leave one cell's modulus a fifth too high. The moduli are Voigt's averages, an upper bound. Neighbours are counted within 1.32 times the cation's usual distance to its three nearest anions, and their means are over the cations. The mean bond length averages each kind of bond's median. The formation energy is from the elements' crystals and molecules, whose runs had their own cutoff and k-meshes, with no correction. The electrons' responses are plain r²SCAN's. ε∞ is from our DFT code, by perturbation theory on a 3×3×3 mesh, with the cells as VASP had relaxed them. The ions' part of κ is VASP's, with Born charges from a finite field at one k-point. The spectrum is VASP's, of independent electrons on a 3×3×3 mesh, with the empty bands raised by HSE06's shift. Tauc's line is fitted where α is 30,000 to 200,000 per cm, and no gap is given where it ends well below the cells' lowest transitions. The index is at 633 nm, from our DFT code's ε∞, with that spectrum's dispersion.", "check_against_measurements": {"summary": "Against measurements on dense films and bulk glasses of oxides and oxynitrides, this method's mean error, and its root-mean-square error in a change, were: density 1% low and 5% (45 cases); Young's modulus 18% low and 21% (29 cases); index 1% high and 3% (34 cases); dielectric constant κ 3% low and 37% (76 cases); Tauc gap 13% low and 23% (31 cases, and 1 with no value). Over amorphous materials of all sorts, they were 1% high and 2% for 50 bond lengths, and 1% high and 13% for 53 coordination numbers. No formation energy or thermal conductivity was compared. Those cases had ε∞ from VASP's finite field at one k-point, so the index and κ with our DFT code's ε∞ haven't been compared with measurements.", "properties": {"density": {"bar": "met", "least_change_taken_as_resolved": "12%"}, "Young's modulus": {"bar": "missed, with an error in a change of 21% (23% among films), against a bar of 11% and 64% for predicting no change", "least_change_taken_as_resolved": "26%"}, "refractive index": {"bar": "missed, with an error in a change of 4.1% among films, against a bar of 3.5% and 19% for predicting no change", "least_change_taken_as_resolved": "7%"}, "dielectric constant κ": {"bar": "missed, with an error in a change of 37% (45% among films), against a bar of 15% and 90% for predicting no change", "least_change_taken_as_resolved": "57%"}, "mean bond length": {"bar": "missed, with an error in a change of 2.7% among films, against a bar of 2% and 22% for predicting no change", "least_change_taken_as_resolved": "4%"}, "mean coordination number": {"bar": "missed, with an error in a change of 13% (15% among films), against a bar of 10% and 69% for predicting no change", "least_change_taken_as_resolved": "17%"}}}, "atoms_in_the_cell": {"Ga": 6, "Mg": 4, "O": 56, "W": 3, "Zn": 34}, "density_g_per_cm3": 5.637, "youngs_modulus_gpa": 96.42, "mean_coordination": 4.362, "mean_bond_length_angstrom": 1.968, "formation_energy_ev_per_atom": -1.809, "static_dielectric_constant": 14.746, "refractive_index": 2.059, "bulk_modulus_gpa": 89.741, "shear_modulus_gpa": 36.497, "electronic_dielectric_constant": 4.044, "hse06_gap_between_levels_at_gamma_ev": 3.001, "failures": [], "structure_from_the_learned_potential": {"cubic_cell_side_angstrom": 10.748, "positions_angstrom": {"Ga": [[1.542, 4.688, 2.13], [10.017, 5.311, 7.489], [2.818, 9.668, 5.549], [8.135, 3.114, 10.576], [9.074, 1.169, 4.195], [0.242, 7.787, 5.782]], "Mg": [[10.583, 7.247, 2.795], [2.583, 7.406, 3.252], [5.918, 0.34, 4.399], [8.742, 9.969, 6.862]], "O": [[1.878, 8.163, 5.007], [5.056, 8.846, 0.427], [8.804, 1.648, 0.723], [4.26, 8.467, 3.21], [7.416, 8.043, 2.523], [0.025, 9.633, 9.897], [1.818, 4.238, 9.213], [10.191, 2.521, 3.645], [5.679, 5.556, 7.648], [7.417, 9.994, 5.254], [3.301, 5.05, 6.659], [7.342, 8.655, 7.594], [0.814, 1.924, 10.462], [8.076, 4.845, 3.81], [4.419, 1.667, 4.147], [1.24, 8.56, 2.291], [6.681, 2.961, 9.464], [2.603, 10.316, 10.393], [2.06, 2.975, 5.287], [7.85, 9.833, 0.17], [10.689, 4.18, 1.392], [5.492, 4.298, 5.27], [1.327, 1.076, 2.198], [4.416, 2.359, 7.521], [9.681, 3.516, 9.566], [1.159, 1.527, 7.931], [8.306, 5.528, 6.848], [9.967, 6.22, 9.059], [9.592, 7.597, 4.495], [0.764, 5.58, 3.611], [7.111, 7.295, 9.941], [7.867, 4.814, 0.464], [6.26, 6.954, 5.258], [7.358, 1.657, 3.7], [2.65, 9.856, 7.454], [10.375, 8.805, 7.138], [1.752, 0.173, 4.724], [2.881, 3.5, 2.418], [5.655, 3.816, 1.84], [9.427, 10.47, 3.026], [3.751, 6.015, 4.201], [4.346, 1.588, 0.613], [10.514, 3.517, 7.239], [4.622, 10.162, 5.711], [5.588, 6.517, 1.727], [0.528, 6.074, 6.413], [2.604, 6.097, 1.526], [9.801, 0.793, 5.844], [4.22, 7.564, 6.704], [5.524, 10.682, 8.813], [9.862, 7.085, 1.078], [6.091, 10.278, 2.511], [7.321, 2.531, 6.553], [4.383, 4.914, 10.055], [1.99, 7.521, 9.553], [8.531, 0.676, 8.338]], "W": [[5.623, 8.494, 2.09], [4.712, 5.98, 5.781], [0.616, 2.956, 8.998]], "Zn": [[0.883, 1.531, 5.894], [4.035, 2.847, 5.673], [8.109, 6.353, 5.053], [10.688, 7.96, 8.887], [6.845, 4.123, 7.386], [4.224, 5.095, 2.38], [7.032, 3.291, 4.63], [9.262, 0.102, 10.034], [8.362, 9.045, 3.918], [7.802, 0.282, 1.792], [6.026, 8.82, 6.17], [2.723, 5.934, 10.338], [1.618, 4.826, 5.436], [3.019, 8.008, 8.076], [7.373, 6.788, 8.072], [9.745, 5.465, 0.105], [4.782, 2.231, 2.428], [4.189, 0.422, 7.442], [6.647, 1.424, 8.228], [7.069, 5.159, 2.202], [5.953, 5.956, 10.52], [2.374, 1.921, 3.636], [8.353, 8.018, 0.604], [0.734, 10.23, 3.127], [5.165, 3.22, 10.707], [4.512, 10.606, 10.446], [9.114, 2.112, 7.111], [6.764, 9.234, 9.361], [4.11, 4.177, 8.244], [1.405, 10.508, 8.807], [1.47, 8.86, 0.402], [10.511, 2.152, 1.677], [9.885, 4.363, 3.384], [2.425, 1.214, 0.687]]}}, "structure_relaxed_by_dft": {"cubic_cell_side_angstrom": 10.724, "positions_angstrom": {"Ga": [[1.541, 4.675, 2.125], [9.979, 5.274, 7.472], [2.848, 9.639, 5.513], [8.113, 3.117, 10.541], [9.056, 1.161, 4.193], [0.259, 7.786, 5.788]], "Mg": [[10.558, 7.241, 2.8], [2.582, 7.379, 3.247], [5.924, 0.357, 4.395], [8.758, 9.955, 6.853]], "O": [[1.893, 8.13, 4.996], [5.015, 8.807, 0.424], [8.764, 1.653, 0.734], [4.228, 8.469, 3.217], [7.405, 8.027, 2.507], [10.718, 9.6, 9.905], [1.864, 4.205, 9.164], [10.196, 2.512, 3.654], [5.655, 5.559, 7.616], [7.43, 10.015, 5.251], [3.263, 5.115, 6.657], [7.382, 8.623, 7.56], [0.783, 1.933, 10.46], [8.064, 4.841, 3.816], [4.422, 1.655, 4.127], [1.249, 8.536, 2.298], [6.665, 2.967, 9.399], [2.578, 10.284, 10.321], [2.077, 2.973, 5.283], [7.8, 9.823, 0.175], [10.646, 4.17, 1.395], [5.463, 4.288, 5.262], [1.335, 1.069, 2.18], [4.387, 2.374, 7.526], [9.651, 3.484, 9.509], [1.178, 1.503, 7.921], [8.261, 5.464, 6.843], [9.945, 6.178, 9.047], [9.574, 7.598, 4.504], [0.766, 5.577, 3.609], [7.093, 7.279, 9.914], [7.835, 4.823, 0.453], [6.25, 6.96, 5.226], [7.345, 1.669, 3.672], [2.646, 9.836, 7.416], [10.407, 8.827, 7.159], [1.764, 0.175, 4.706], [2.887, 3.481, 2.403], [5.655, 3.806, 1.811], [9.413, 10.45, 3.006], [3.747, 5.996, 4.184], [4.348, 1.566, 0.588], [10.511, 3.484, 7.204], [4.64, 10.174, 5.699], [5.582, 6.508, 1.744], [0.498, 6.057, 6.391], [2.602, 6.093, 1.529], [9.797, 0.78, 5.841], [4.251, 7.591, 6.689], [5.512, 10.625, 8.762], [9.871, 7.091, 1.067], [6.07, 10.247, 2.526], [7.282, 2.503, 6.537], [4.366, 4.913, 10.029], [1.98, 7.506, 9.516], [8.531, 0.67, 8.321]], "W": [[5.593, 8.47, 2.091], [4.713, 5.981, 5.769], [0.625, 2.931, 8.965]], "Zn": [[0.89, 1.533, 5.877], [4.044, 2.825, 5.655], [8.099, 6.348, 5.069], [10.643, 7.92, 8.904], [6.776, 4.067, 7.448], [4.226, 5.081, 2.379], [7.014, 3.295, 4.635], [9.231, 0.118, 10.042], [8.335, 9.03, 3.904], [7.751, 0.297, 1.797], [6.023, 8.835, 6.185], [2.701, 5.926, 10.316], [1.62, 4.823, 5.43], [3.04, 8.001, 8.059], [7.326, 6.754, 8.042], [9.722, 5.456, 0.113], [4.777, 2.222, 2.405], [4.143, 0.441, 7.437], [6.643, 1.382, 8.201], [7.061, 5.149, 2.213], [5.952, 5.924, 10.507], [2.375, 1.906, 3.625], [8.337, 8.009, 0.613], [0.738, 10.205, 3.122], [5.135, 3.207, 10.652], [4.491, 10.551, 10.392], [9.086, 2.114, 7.088], [6.764, 9.197, 9.327], [3.959, 4.18, 8.232], [1.337, 10.409, 8.734], [1.459, 8.845, 0.411], [10.49, 2.142, 1.669], [9.869, 4.353, 3.392], [2.416, 1.194, 0.651]]}}, "run_times": ["r²SCAN response to a field in our DFT code, 4 runs (97 to 103 atoms): 30 to 34 s each on one H100."]}